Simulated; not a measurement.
{"formula": "Sr2ZnN2", "space_group": "I4/mmm", "property": "point defect", "of": {"defect": "interstitial N"}, "method": {"name": "r²SCAN supercell at one k-point, searched from several starting structures in PBEsol, corrected for its size, and set against HSE06's band edges", "program": "VASP 6.6.1, with our DFT code for the band edges and the permittivity, and pydefect 0.10.1 for the correction", "known_error": "This sort of defect wasn't checked systematically, but donors' levels deeper than 0.1 eV were 0.4 eV from measured ones on average, and anion vacancies' 0.6 eV; formation energies were 0.5 eV off for Schottky and Frenkel pairs, nearly all in halides, and a like calculation of neutral oxygen vacancies was 0.8 eV off."}, "notes": ["N₂ is taken as no richer than at 1000 K and 1 bar, and all else is at 0 K.", "The remaining notes are on the crystal's structure and ground state.", "The gap in r²SCAN is typically 20 to 30% too narrow, by our tests."], "caution": "Some of these results are doubtful; see the notes after them.", "structure": {"cell": {"a": 3.853, "c": 12.773}, "sites": [["Sr", "4e", 0, 0, 0.3415], ["Zn", "2a", 0, 0, 0], ["N", "4e", 0, 0, 0.1425]], "relaxed_in": "r²SCAN", "starting_structure": "a measured one from the Crystallography Open Database"}, "values": {"host_band_gap_eV": 1.67, "stable_charges": [1, 0, -1], "transition_levels": [{"charges": "+1/0", "above_valence_band_eV": 0.61, "below_conduction_band_eV": 1.06}, {"charges": "0/-1", "above_valence_band_eV": 1.22, "below_conduction_band_eV": 0.45}], "formation_energy_with_fermi_level_at_valence_band_top_eV": {"+1": 1.97, "0": 2.58, "-1": 3.8, "-2": 5.96, "-3": 7.62}, "formation_energy_with_fermi_level_in_mid_gap_eV": 2.58, "growth_for_these_energies": {"favours_the_defect": "most", "chemical_potentials_from_elements_at_0_K_eV": {"N": -1.03}, "in_equilibrium_with": ["N₂ gas at 1000 K and 1 bar"]}, "opposite_growth": {"chemical_potentials_from_elements_at_0_K_eV": {"N": -1.33}, "in_equilibrium_with": ["solid Sr₂N from the Materials Project", "solid SrZn₅ from the Materials Project"], "adds_to_formation_energy_eV": 0.3}, "unpaired_electrons": {"+1": null, "0": 1, "-1": 0}, "capture_of_a_carrier": {"charge_before": 1, "captures": "electron", "zero_phonon_line_eV": 1.06, "relaxation_energy_eV": 0.48, "mean_phonon_energy_meV": 57, "huang_rhys_factor": 8.4, "classical_barrier_to_nonradiative_capture_eV": 0.17, "emission_peak_if_radiative_eV": 0.58, "emission_width_at_300_K_eV": 0.44}}, "ground_state": {"method": "r²SCAN", "program": "our DFT code", "energy_above_hull_meV_per_atom": 0, "magnetic_order": "none"}, "notes_on_the_results": {"notes": ["Charges from +1 to −3 were calculated, in a supercell of 60 atoms whose images lie 10.9 Å apart. There, at one mean-value k-point, away from Γ, VASP relaxed 20 defect structures with PBEsol, and then, with r²SCAN, the best at each charge that the defect held. A relaxation stops, often at its first step in the second functional, once it is predicted to gain under 4 meV more in the first or 8 meV in the second, and that gain is counted. One that runs out of steps may have up to 50 meV left. The size correction (after Kumagai and Oba) uses a static permittivity of 15.4.", "Aligned by the mean electrostatic potential, HSE06's valence-band top lies 0.50 eV below r²SCAN's, and its conduction-band bottom 0.04 eV above r²SCAN's, whose gap is 1.13 eV with the supercell's settings. Unless it is said below, a deep level stays put while those edges move, so its depth changes by that edge's shift.", "At a charge of −1, it has 1 N at 1.32 Å, and one N atom has moved 0.7 Å away from it. At a charge of 0, with one unpaired electron and 72% of the atoms' spin on two N, it has 1 N at 1.27 Å. At a charge of +1, with two unpaired electrons and 66% of the atoms' spin on two N, it has 1 N at 1.24 Å.", "At a charge of −3 it or the atoms near it can rearrange, but the best such structure that was found misses being stable by 0.48 eV where it comes nearest: it has 2 Zn at 1.94 Å and 4 Sr at 2.59 Å.", "From its element at 0 K, whatever else that would form, it costs 1.03 eV less.", "At a charge of +1 the defect can capture an electron from the conduction-band bottom, which frees 1.06 eV. The atoms then move, by 2.8 amu^½ Å in mass-weighted distance, and give 0.48 eV to phonons, so the emission peaks at 0.58 eV. Of that relaxation, 0.20 eV is the correction for the cell's size, mostly for the ions' polarisation beyond it. The motion and its forces are only those within the cell. By the forces that set off that motion, the phonons' mean energy is 57 meV, and so the Huang–Rhys factor is 8.4. That makes the band 0.39 eV wide at half its height in the cold, and 0.44 eV at 300 K. The two states' parabolas cross 0.17 eV up, which is the classical barrier to capture without light. Any error in HSE06's gap passes into these energies. Stiff modes rule the phonons' mean energy, so the Huang–Rhys factor is a lower bound. In our tests in GaN, this method's emission peaks were 0.15 to 0.9 eV too low.", "The spin isn't settled, since with no unpaired electrons the charge of +1 lies only about 0.10 eV higher than with two.", "At a charge of −2, where it isn't stable, the last carriers may be the band's own, which only so small a cell holds near the defect. Each charge's spin was chosen at a k-point that splits degenerate levels, and in PBEsol unless another came close there, so a higher one may be the true one. Only its likeliest places were calculated, so a lower one may have been missed. Only the nearest neighbours are listed, so longer bonds may be left out."]}, "run_times": {"this_property": ["Our DFT code, r²SCAN single point (5 atoms, 100 k-points): 5 s on 4 vCPUs (AMD EPYC).", "Our DFT code, HSE06 single point with band energies (5 atoms, 147 k-points, bands at 3 k-points): 39 s on 16 vCPUs (AMD EPYC).", "Our DFT code, r²SCAN single point with band energies (5 atoms, 243 k-points, bands at 4 k-points): 7 s on 4 vCPUs (AMD EPYC).", "Our DFT code, r²SCAN DFPT Γ-point phonons, permittivity and Born charges with their ground state (5 atoms, 243 k-points, further k-points of its own for the field's response): 18 s on 16 vCPUs (AMD EPYC).", "pydefect, finite-size charge corrections, 29 runs: 2 to 4 s each on 4 vCPUs, summing to 70 s.", "Its runs, timed or not, include those on the perfect crystal, and any on an element, but not those behind its hull of competing phases."]}}